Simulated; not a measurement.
{"material": "amorphous SiO₂/largely crystalline HfO₂ with an oxide layer of 75% La and 25% Nb", "family": "dipole layers between amorphous silica and largely crystalline hafnia", "design": {"dopant": "Nb", "codopant": "La", "share": 75}, "added_cations_1e14_per_cm2": {"La": 5.44, "Nb": 1.81}, "method": "Learned potentials made this structure. NEP89 quenched the two films, and PET-MAD relaxed them, and then, with every mass set to 25 u, melted the middle of the stack at 5000 K, held it at 3200 K for 4.5 ps, cooled it to 1400 K in 9 ps and then to 100 K, and relaxed it. r²SCAN at 500 eV (PAW, Γ point, dipole correction) then relaxed it for up to 12 steps, towards 0.12 eV/Å. Atoms tagged 0 stayed where the potentials put them, and those tagged 2 moved as one body. The undoped stacks' and crystalline oxides' values were calculated beforehand in the DFT code, with the same PAW files. A threshold shift is the vacuum step of a blank, which is the same stack with a layer of HfO₂, less this stack's.", "check_against_measurements": "This method missed its check: for six elements, differences between mean shifts were 0.32 V off, where 0.25 was allowed and predicting no change gives 0.44. That supports a large change's direction, and not its size. The other quantities are unchecked. No measured shift was compared for Nb.", "limits": "There is no silicon channel, gate metal or fixed charge, and the layer was put at the interface by hand. The potentials have no explicit long-range electrostatics. PET-MAD's energies favour large dipoles more than r²SCAN's do, so it probably exaggerates differences between layers. The slab's free faces can set its gap. The melt's height is fixed by an assumed volume for each oxide, which the added thickness mostly repeats.", "note": "This is one small glass. Its step scatters from glass to glass by 0.6 to 1.2 V, depending on the layer, so only the mean of many is a prediction. A state's shares are as the DFT code divides it among the atoms, and another division would give other shares.", "zero_of_the_shifts": "The blank only adds HfO₂ to HfO₂, which should shift nothing, yet its vacuum step lies 0.26 ± 0.05 V from that of the stack with no layer, for an unknown cause. So the zero of these shifts is unsure by about that much, and those from the blank were mostly more negative than the measured ones.", "threshold_shift_of_all_cells_V": {"mean": -0.548, "standard_error": 0.065, "cells": 128, "mean_from_the_stack_with_no_layer": -0.283}, "r2SCAN": {"vacuum_step_hafnia_less_silica_eV": -1.541, "slab_gap_eV": 4.009, "highest_filled_state_shares": {"O": 0.95, "Si": 0.0, "Hf": 0.05, "La": 0.0, "Nb": 0.0}, "lowest_empty_state_shares": {"O": 0.34, "Si": 0.0, "Hf": 0.04, "La": 0.15, "Nb": 0.47}, "threshold_shift_V": 0.113, "largest_force_left_eV_per_angstrom": 0.113, "dopants": {"La": {"effective_coordination_number": 4.83, "oxygen_bond_angstrom": 2.365, "share_of_its_oxygens_on_Si": 0.36, "share_of_its_oxygens_on_Hf": 0.36}, "Nb": {"effective_coordination_number": 4.29, "oxygen_bond_angstrom": 1.894, "share_of_its_oxygens_on_Si": 0.0, "share_of_its_oxygens_on_Hf": 0.44}}, "Si_O_Si_bridges": 46, "oxygens_on_one_Si": 5, "O_O_bonds": 0}, "structure_from_the_learned_potentials": {"cell_angstrom": [10.5, 10.5, 30.0], "elements": "O Si Si Si O O O Si O O O Si Si O Si O Si Si Si O Si O O Si O O O Si Si O O O O O Si O O Si O O Si O O O O Si O O Si O O O O Si O Si O O O Si Si O O Si O O O O O O O O O O O O O O O Hf O O O Hf O O O Hf O O Hf O Hf O O O O Hf O O O Hf O O Hf O O Hf Hf Hf O O O Hf O Hf O O O O O Hf Hf Hf Hf O O O Hf Hf O O Hf O O O Hf Hf Hf O Hf O O O O O O La O La O O Nb La La O La O Nb O O O O O O La", "tags": "0011110000011011100100011010011000111010011111001101010011111000110111101221211111121212122121112112222112212112212122121212211112221222112122211111111111111111111111", "positions_angstrom": [[3.377, 3.662, 6.081], [4.443, 4.417, 7.065], [7.095, 6.509, 9.256], [4.024, 1.867, 11.802], [8.482, 4.345, 12.082], [1.602, 6.651, 12.198], [4.053, 10.207, 8.53], [3.452, 9.07, 7.527], [10.32, 10.194, 5.895], [0.429, 7.787, 7.178], [9.6, 4.135, 7.393], [5.362, 8.257, 12.359], [4.962, 10.138, 9.951], [0.727, 4.237, 5.437], [5.872, 3.105, 13.827], [4.079, 0.533, 10.961], [0.638, 7.817, 11.598], [1.226, 7.245, 8.526], [0.24, 4.218, 8.511], [3.101, 4.949, 13.484], [5.361, 7.169, 7.01], [0.87, 9.965, 8.35], [9.397, 2.346, 5.404], [8.152, 7.983, 11.58], [0.797, 1.214, 10.21], [4.699, 8.564, 6.623], [8.567, 1.554, 11.338], [9.644, 3.925, 5.806], [10.428, 0.563, 9.025], [1.011, 9.194, 12.329], [9.045, 10.378, 9.468], [4.219, 6.012, 6.942], [7.773, 5.666, 8.037], [6.551, 6.678, 6.017], [1.305, 2.368, 11.21], [4.491, 3.112, 10.918], [9.942, 3.678, 9.792], [0.819, 9.331, 6.85], [5.027, 1.864, 13.094], [2.749, 7.837, 8.365], [1.814, 3.294, 6.284], [8.112, 7.5, 10.018], [2.46, 1.919, 12.304], [5.307, 9.428, 13.463], [5.99, 4.285, 12.718], [3.114, 6.052, 12.318], [6.019, 4.172, 6.672], [0.948, 5.666, 8.623], [7.946, 0.255, 10.582], [6.466, 0.3, 9.873], [9.992, 1.498, 7.771], [9.589, 7.479, 12.136], [1.41, 1.772, 5.874], [3.53, 4.116, 10.083], [2.364, 9.515, 6.399], [7.235, 5.285, 6.527], [4.197, 7.195, 12.72], [2.038, 3.519, 10.337], [0.691, 7.793, 9.975], [8.948, 3.131, 10.96], [6.929, 4.439, 11.389], [4.112, 3.984, 8.59], [5.928, 7.349, 8.537], [10.37, 1.303, 6.19], [6.42, 5.656, 10.47], [0.006, 2.898, 12.009], [1.483, 3.366, 7.882], [8.025, 9.595, 11.7], [5.124, 8.749, 10.792], [7.383, 3.342, 10.289], [3.532, 5.555, 10.796], [8.346, 4.826, 5.411], [1.6, 9.207, 20.704], [3.364, 5.318, 22.779], [10.363, 0.067, 22.775], [8.588, 3.956, 20.62], [6.862, 7.846, 22.588], [1.378, 0.148, 17.121], [8.595, 9.236, 20.825], [3.366, 8.145, 20.548], [5.098, 3.985, 20.633], [1.548, 1.435, 20.858], [10.383, 1.579, 18.783], [10.364, 3.844, 24.164], [5.02, 10.201, 16.991], [8.612, 2.551, 24.536], [6.809, 4.265, 18.851], [1.613, 1.181, 23.058], [1.637, 3.954, 20.713], [5.112, 7.803, 24.544], [3.364, 3.843, 24.161], [8.616, 1.456, 20.885], [5.115, 1.18, 23.058], [10.276, 9.575, 18.998], [1.538, 6.688, 20.888], [5.194, 1.444, 20.838], [3.362, 2.592, 22.575], [8.6, 0.146, 19.375], [5.095, 6.727, 20.931], [1.617, 4.991, 24.595], [3.363, 0.065, 22.772], [8.613, 6.436, 23.075], [1.612, 2.55, 24.529], [8.61, 5.388, 17.109], [1.639, 5.448, 19.249], [8.614, 10.247, 24.592], [10.364, 5.32, 22.783], [6.834, 8.124, 20.482], [10.362, 9.1, 24.171], [1.629, 0.139, 19.223], [0.158, 5.072, 15.147], [5.113, 2.549, 24.53], [10.356, 2.596, 22.577], [8.573, 5.491, 19.235], [5.114, 4.99, 24.594], [10.328, 8.096, 20.457], [10.354, 7.847, 22.589], [8.611, 7.804, 24.55], [3.38, 1.434, 18.961], [6.862, 2.594, 22.576], [6.897, 1.619, 18.75], [8.613, 1.184, 23.061], [6.806, 2.849, 20.452], [5.116, 6.432, 23.072], [6.865, 3.843, 24.163], [5.092, 9.264, 20.572], [3.306, 9.41, 18.844], [10.244, 6.818, 18.82], [5.113, 0.18, 19.031], [3.363, 9.099, 24.167], [6.865, 5.319, 22.78], [1.614, 10.246, 24.589], [10.391, 2.901, 20.425], [5.112, 10.246, 24.59], [1.611, 7.804, 24.542], [8.615, 4.992, 24.596], [5.075, 5.507, 19.154], [3.38, 2.841, 20.414], [6.864, 9.098, 24.17], [10.416, 4.336, 18.914], [1.614, 6.433, 23.072], [6.864, 0.066, 22.775], [3.361, 7.844, 22.587], [8.648, 6.713, 20.913], [7.344, 2.713, 14.355], [6.839, 7.489, 12.409], [6.835, 6.76, 19.024], [3.846, 8.0, 17.003], [1.779, 2.952, 16.509], [4.297, 0.231, 14.92], [5.067, 3.272, 15.231], [3.321, 4.275, 18.858], [10.3, 6.172, 16.576], [0.712, 9.381, 14.531], [9.612, 3.285, 14.11], [3.375, 6.826, 19.052], [7.096, 3.279, 16.814], [9.206, 2.569, 16.502], [0.462, 1.744, 16.71], [6.956, 9.571, 18.941], [4.824, 5.802, 17.079], [2.857, 9.006, 15.205], [10.079, 7.792, 15.82], [0.255, 1.205, 14.886], [1.677, 6.061, 17.162], [3.135, 4.655, 15.732]]}, "structure_after_r2SCAN": {"cell_angstrom": [10.5, 10.5, 30.0], "elements": "O Si Si Si O O O Si O O O Si Si O Si O Si Si Si O Si O O Si O O O Si Si O O O O O Si O O Si O O Si O O O O Si O O Si O O O O Si O Si O O O Si Si O O Si O O O O O O O O O O O O O O O Hf O O O Hf O O O Hf O O Hf O Hf O O O O Hf O O O Hf O O Hf O O Hf Hf Hf O O O Hf O Hf O O O O O Hf Hf Hf Hf O O O Hf Hf O O Hf O O O Hf Hf Hf O Hf O O O O O O La O La O O Nb La La O La O Nb O O O O O O La", "tags": "0011110000011011100100011010011000111010011111001101010011111000110111101221211111121212122121112112222112212112212122121212211112221222112122211111111111111111111111", "positions_angstrom": [[3.377, 3.662, 6.081], [4.443, 4.417, 7.065], [7.092, 6.507, 9.248], [3.968, 1.839, 11.767], [8.427, 4.362, 12.052], [1.613, 6.717, 12.171], [4.053, 10.207, 8.53], [3.452, 9.07, 7.527], [10.32, 10.194, 5.895], [0.429, 7.787, 7.178], [9.6, 4.135, 7.393], [5.371, 8.212, 12.325], [4.949, 10.118, 9.953], [0.727, 4.237, 5.437], [5.765, 3.124, 13.782], [4.042, 0.478, 10.975], [0.629, 7.853, 11.566], [1.226, 7.245, 8.526], [0.24, 4.218, 8.511], [3.02, 4.949, 13.458], [5.361, 7.169, 7.01], [0.87, 9.965, 8.35], [9.397, 2.346, 5.404], [8.152, 7.976, 11.566], [0.778, 1.231, 10.208], [4.699, 8.564, 6.623], [8.542, 1.557, 11.335], [9.644, 3.925, 5.806], [10.428, 0.563, 9.025], [0.946, 9.263, 12.255], [9.039, 10.385, 9.466], [4.219, 6.012, 6.942], [7.773, 5.666, 8.037], [6.551, 6.678, 6.017], [1.259, 2.395, 11.206], [4.443, 3.066, 10.872], [9.907, 3.689, 9.777], [0.819, 9.331, 6.85], [4.967, 1.858, 13.06], [2.749, 7.837, 8.365], [1.814, 3.294, 6.284], [8.116, 7.492, 10.008], [2.414, 1.919, 12.282], [5.326, 9.388, 13.416], [5.906, 4.286, 12.659], [3.092, 6.05, 12.297], [6.019, 4.172, 6.672], [0.948, 5.666, 8.623], [7.931, 0.255, 10.574], [6.446, 0.294, 9.882], [9.992, 1.498, 7.771], [9.592, 7.494, 12.132], [1.41, 1.772, 5.874], [3.499, 4.11, 10.069], [2.364, 9.515, 6.399], [7.235, 5.285, 6.527], [4.216, 7.15, 12.698], [1.992, 3.548, 10.334], [0.659, 7.802, 9.951], [8.913, 3.136, 10.945], [6.882, 4.428, 11.357], [4.112, 3.984, 8.59], [5.928, 7.349, 8.537], [10.37, 1.303, 6.19], [6.398, 5.654, 10.446], [-0.042, 2.92, 12.0], [1.483, 3.366, 7.882], [8.01, 9.587, 11.688], [5.126, 8.717, 10.768], [7.343, 3.323, 10.27], [3.517, 5.544, 10.784], [8.346, 4.826, 5.411], [1.355, 9.213, 20.669], [3.12, 5.32, 22.723], [10.119, 0.069, 22.72], [8.349, 3.958, 20.557], [6.619, 7.847, 22.532], [1.101, 0.102, 17.087], [8.357, 9.238, 20.783], [3.125, 8.15, 20.506], [4.865, 3.988, 20.576], [1.31, 1.441, 20.812], [10.162, 1.585, 18.747], [10.12, 3.846, 24.108], [4.785, 10.189, 16.964], [8.368, 2.552, 24.48], [6.576, 4.269, 18.796], [1.37, 1.182, 23.002], [1.409, 3.96, 20.669], [4.869, 7.804, 24.488], [3.12, 3.844, 24.105], [8.372, 1.457, 20.832], [4.871, 1.182, 23.002], [10.037, 9.568, 18.964], [1.288, 6.688, 20.838], [4.958, 1.447, 20.785], [3.118, 2.593, 22.519], [8.362, 0.136, 19.333], [4.867, 6.729, 20.882], [1.373, 4.992, 24.539], [3.12, 0.066, 22.716], [8.37, 6.438, 23.019], [1.369, 2.552, 24.473], [8.41, 5.403, 17.043], [1.419, 5.445, 19.207], [8.37, 10.249, 24.536], [10.12, 5.322, 22.727], [6.6, 8.122, 20.426], [10.119, 9.102, 24.115], [1.386, 0.135, 19.188], [0.026, 5.1, 15.142], [4.87, 2.551, 24.474], [10.112, 2.597, 22.521], [8.338, 5.493, 19.173], [4.87, 4.991, 24.538], [10.089, 8.093, 20.406], [10.111, 7.849, 22.533], [8.367, 7.806, 24.494], [3.139, 1.429, 18.917], [6.618, 2.595, 22.52], [6.66, 1.618, 18.686], [8.369, 1.185, 23.005], [6.569, 2.847, 20.39], [4.872, 6.434, 23.016], [6.621, 3.844, 24.107], [4.852, 9.263, 20.523], [3.056, 9.41, 18.81], [10.014, 6.826, 18.745], [4.873, 0.163, 18.983], [3.12, 9.1, 24.111], [6.622, 5.32, 22.724], [1.371, 10.247, 24.533], [10.158, 2.911, 20.375], [4.869, 10.247, 24.534], [1.367, 7.806, 24.486], [8.372, 4.993, 24.54], [4.844, 5.514, 19.106], [3.146, 2.84, 20.36], [6.62, 9.1, 24.114], [10.192, 4.344, 18.873], [1.37, 6.435, 23.016], [6.621, 0.067, 22.72], [3.117, 7.845, 22.531], [8.417, 6.71, 20.852], [7.23, 2.737, 14.324], [6.852, 7.459, 12.394], [6.606, 6.763, 18.969], [3.512, 8.002, 16.955], [1.593, 2.942, 16.554], [4.25, 0.174, 14.824], [4.938, 3.308, 15.174], [3.091, 4.271, 18.809], [10.092, 6.228, 16.549], [0.52, 9.438, 14.44], [9.498, 3.326, 14.097], [3.138, 6.819, 19.034], [6.903, 3.275, 16.765], [9.016, 2.544, 16.453], [0.261, 1.738, 16.688], [6.72, 9.567, 18.904], [4.562, 5.823, 17.039], [2.678, 9.071, 15.102], [9.879, 7.84, 15.778], [0.105, 1.247, 14.827], [1.486, 6.123, 17.128], [2.936, 4.631, 15.719]]}, "run_times": ["melt and quench of 2 cells with the learned potential PET-MAD, 64 runs (166 atoms): 2,450 to 6,468 s each on 4 vCPUs (AMD EPYC, Intel Xeon).", "r²SCAN relaxation, 128 runs (166 atoms): 124 to 1,191 s each on 16 vCPUs (AMD EPYC, Intel Xeon).", "HSE06 single point, 4 runs (166 atoms): 526 to 824 s each on 16 vCPUs (AMD EPYC, Intel Xeon)."]}